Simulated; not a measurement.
{"formula": "CdS", "space_group": "R3m", "property": "phonon spectrum", "method": {"name": "harmonic phonons by finite displacements in r²SCAN+rVV10", "program": "The DFT code for the forces and phonopy 4.13 for the dynamical matrices, with our own scripts for the force constants, their interpolation and the sums", "known_error": "In our tests of r²SCAN on insulators without moments, the highest optical frequency at Γ, without any longitudinal shift, was typically 1.3% from the measured one (91 crystals) and the entropy at 298 K 1.2% (62), with nine in ten within about 6 and 4%, but one soft polar mode was 30% too low. Those tests had phonopy's usual interpolation, and not this one, which hasn't been tested against measurement. It's least sure for the softest sound waves, which it can make too stiff or too soft, and so for the displacements, above all in layers, chains or molecules."}, "notes": ["The force constants are from frozen waves at 4 distinct wavevectors, on a superlattice that is at least 8 Å across.", "The LO–TO splitting is from Born charges and ε∞ found by perturbation theory with r²SCAN.", "On a superlattice under 10 Å across the displacements may be off by 5% or more, since it has few of the long waves on which they rest.", "The sums over the modes are given whether or not the crystal survives to each temperature, and leave out anharmonicity and thermal expansion.", "An instability between the calculated wavevectors could be missed, as could a weak one to a uniform strain.", "The Debye temperature is that of a Debye spectrum with the same mean frequency, and can lie far from the usual one, which rests on the sound waves.", "Wavevectors q are in the reciprocal axes of the conventional cell.", "The remaining notes are on the crystal's structure and ground state.", "The gap in r²SCAN+rVV10 is typically 20 to 30% too narrow, by our tests."], "values": {"has_imaginary_modes": false, "highest_frequency_cm-1": 301, "optical_frequencies_at_gamma_cm-1": [32, 32, 32, 32, 39, 39, 99, 99, 136, 232, 236, 236, 244, 244, 245, 245, 253, 253, 298, 298, 301], "frequencies_at_zone_boundary_cm-1": {"q = (0, 0, 3/2)": [19, 19, 20, 20, 37, 37, 38, 38, 54, 54, 126, 127, 238, 238, 239, 239, 249, 249, 252, 252, 297, 298, 300, 300], "q = (0, 1/2, 1)": [38, 49, 49, 50, 51, 56, 58, 61, 132, 138, 138, 145, 255, 256, 266, 266, 271, 271, 276, 278, 291, 296, 296, 301], "q = (1/2, 0, 1/2)": [42, 42, 43, 48, 51, 51, 64, 68, 129, 134, 142, 146, 258, 258, 259, 264, 272, 274, 276, 278, 291, 293, 299, 300]}, "dispersion_cm-1": {"(ζ, 0, 0)": {"ζ = 0": [0, 0, 0, 32, 32, 32, 32, 39, 39, 99, 99, 136, 232, 236, 244, 244, 245, 245, 253, 253, 298, 298, 299, 301], "ζ = 3/8*": [37, 45, 45, 49, 50, 51, 56, 77, 118, 132, 136, 140, 253, 255, 259, 264, 266, 269, 272, 280, 289, 294, 296, 300], "ζ = 3/4*": [34, 36, 36, 42, 47, 48, 63, 78, 94, 108, 126, 130, 249, 249, 249, 253, 261, 262, 266, 270, 292, 293, 296, 297], "ζ = 9/8*": [20, 22, 32, 35, 40, 43, 56, 57, 62, 77, 117, 130, 239, 240, 244, 245, 251, 255, 256, 258, 296, 297, 298, 298], "ζ = 3/2": [38, 49, 49, 50, 51, 56, 58, 61, 132, 138, 138, 145, 255, 256, 266, 266, 271, 271, 276, 278, 291, 296, 296, 301]}, "(ζ, ζ, 0)": {"ζ = 0": [0, 0, 0, 32, 32, 32, 32, 39, 39, 99, 99, 136, 232, 236, 244, 244, 245, 245, 253, 253, 298, 298, 299, 301], "ζ = 1/6*": [37, 45, 46, 50, 59, 60, 64, 76, 95, 119, 119, 133, 248, 252, 259, 259, 262, 263, 268, 273, 291, 293, 293, 297], "ζ = 1/4*": [41, 41, 49, 61, 73, 76, 78, 81, 117, 132, 132, 134, 260, 264, 266, 267, 270, 272, 276, 278, 287, 292, 292, 295], "ζ = 1/3*": [41, 42, 53, 54, 82, 87, 87, 90, 128, 128, 131, 131, 267, 268, 269, 269, 274, 275, 280, 281, 281, 288, 291, 294], "ζ = 1/2": [38, 49, 49, 50, 51, 56, 58, 61, 132, 138, 138, 145, 255, 256, 266, 266, 271, 271, 276, 278, 291, 296, 296, 301]}, "(0, 0, ζ)": {"ζ = 0": [0, 0, 0, 32, 32, 32, 32, 39, 39, 99, 99, 136, 236, 236, 244, 244, 245, 245, 253, 253, 297, 298, 299, 301], "ζ = 3/8*": [5, 5, 14, 30, 30, 34, 34, 39, 39, 89, 107, 135, 236, 236, 243, 243, 246, 246, 253, 253, 297, 298, 299, 301], "ζ = 3/4*": [10, 10, 27, 27, 28, 36, 36, 39, 39, 78, 115, 133, 236, 236, 241, 241, 248, 248, 252, 252, 297, 298, 299, 301], "ζ = 9/8*": [15, 15, 23, 23, 37, 37, 39, 39, 41, 67, 121, 131, 237, 237, 240, 240, 249, 249, 252, 252, 297, 298, 300, 301], "ζ = 3/2": [19, 19, 20, 20, 37, 37, 38, 38, 54, 54, 126, 127, 238, 238, 239, 239, 249, 249, 252, 252, 297, 298, 300, 300]}}, "density_of_states": {"bin_width_cm-1": 20, "percent_of_modes": [0, 6, 17, 10, 2, 3, 11, 1, 0, 0, 0, 1, 12, 20, 17, 0]}, "mean_frequency_cm-1": 175, "mean_frequency_by_element_cm-1": {"Cd": 100, "S": 249}, "debye_temperature_of_the_mean_frequency_K": 335, "widest_gap_cm-1": 86, "branch_groups": [{"branches": 12, "range_cm-1": [0, 146], "kinetic_energy_percent": {"Cd": 88, "S": 12}}, {"branches": 12, "range_cm-1": [232, 301], "kinetic_energy_percent": {"S": 88, "Cd": 12}}], "zero_point_energy_meV_per_atom": 32.5, "vibrational_free_energy_meV_per_atom": {"50 K": 31, "100 K": 26, "200 K": 3, "298 K": -29, "600 K": -172, "1000 K": -421}, "vibrational_entropy_J_per_K_mol_atoms": {"50 K": 6.6, "100 K": 14.8, "200 K": 27.5, "298 K": 36.4, "600 K": 53.1, "1000 K": 65.7}, "isochoric_heat_capacity_J_per_K_mol_atoms": {"50 K": 8.8, "100 K": 15.1, "200 K": 21.2, "298 K": 23.1, "600 K": 24.5, "1000 K": 24.8}, "isochoric_specific_heat_at_298_K_J_per_g_K": 0.32, "mean_on_site_force_constant_N_per_m": {"Cd": 99, "S": 127}, "rms_displacement_along_one_axis_at_298_K_Å": {"Cd": 0.139, "S": 0.125}, "rms_displacement_along_one_axis_at_0_K_Å": {"Cd": 0.047, "S": 0.054}, "rms_displacement_by_axis_at_298_K_Å": {"Cd": {"c": 0.145, "perpendicular to c": 0.137}, "S": {"c": 0.129, "perpendicular to c": 0.124}}}, "measured": ["Measured on CdS (wurtzite, P63mc): Debye temperature 219 K (0 K).", "Measured on CdS (wurtzite, P63mc): Debye temperature 215 K (calorimetric, low-temperature limit).", "Measured on CdS (P63mc): heat capacity 47.3 J/(mol K) (298 K).", "Measured on CdS (wurtzite, P63mc): heat capacity 47.3 J/(mol K), or 23.6 J/(K·mol of atoms) (300 K).", "Measured on CdS (P63mc): heat capacity 24.81 J/(K·mol of atoms) (300 K).", "Measured on CdS (F-43m): highest zone-centre phonon 246 cm⁻¹ (film, 4.1 nm, 100 K, in situ resonant Raman).", "Measured on CdS (greenockite, P63mc): standard entropy 72.2 J/(mol K) (298.15 K).", "Measured on CdS (wurtzite, P63mc): standard entropy 71 J/(mol K) (298 K).", "Measured on CdS (P63mc): standard entropy 17 cal/(mol K) (298.16 K)."], "structure": {"cell": {"a": 4.14, "c": 40.48}, "sites": [["Cd", "3a", 0, 0, 0], ["Cd", "3a", 0, 0, 0.1667], ["Cd", "3a", 0, 0, 0.4167], ["Cd", "3a", 0, 0, 0.5833], ["S", "3a", 0, 0, 0.0626], ["S", "3a", 0, 0, 0.2293], ["S", "3a", 0, 0, 0.4794], ["S", "3a", 0, 0, 0.646]], "relaxed_in": "r²SCAN+rVV10", "starting_structure": "a calculated one from the Alexandria database"}, "ground_state": {"method": "r²SCAN+rVV10", "program": "dft", "energy_above_hull_meV_per_atom": 0, "magnetic_order": "none"}, "notes_on_the_results": {"notes": ["For the interpolation, each force constant, apart from the dipoles' part, which is summed by Ewald's method, is shared among its pair's periodic images, with weights that fall as the seventh power of their distance, and the shares are then adjusted to meet Born and Huang's conditions of rotational invariance and zero stress. That leaves the modes at the superlattice's own wavevectors as they were calculated.", "The optical frequencies at Γ are without the shift of the longitudinal modes, which takes none above the highest.", "The zone's boundary is listed only where a wave doubles the cell. The softest mode there has 79% of its kinetic energy on Cd and 21% on S, and moves the atoms mostly perpendicular to c.", "The dispersion's lines are in the reciprocal axes of the conventional cell, and run from Γ up to the wave that doubles the primitive cell. A point with * is interpolated, which is least sure for the lowest branches, and can make a real mode imaginary, or an imaginary one real. At ζ = 0 the longitudinal modes have their shift for that direction. On a superlattice under 10 Å across, a low mode with * can be off by half or more, as one was in our test of HfVGe."]}, "run_times": {"this_property": ["r²SCAN+rVV10 single point, 17 runs (8 atoms, 128 k-points): 16 to 28 s each on 4 vCPUs (AMD EPYC), summing to 7.5 min.", "r²SCAN+rVV10 single point, 40 runs (16 atoms, 64 k-points): 12 to 21 s each on 16 vCPUs (AMD EPYC), summing to 10 min.", "r²SCAN DFPT permittivity and Born charges with their ground state (8 atoms, 100 k-points, 200-point k-mesh for the density and further k-points of its own for the field's response): 27 s on 16 vCPUs (AMD EPYC).", "phonopy, phonon spectrum and thermal properties from given force constants (8 atoms): 2 s on 4 vCPUs (AMD EPYC).", "phonopy, phonon spectrum and thermal properties from given force constants (8 atoms): 10 s on 1 vCPU (Intel Xeon).", "phonopy, phonon density of states from given force constants (8 atoms): 4 s on 1 vCPU (Intel Xeon).", "phonopy, phonon dispersion from given force constants (8 atoms): 1 s on 1 vCPU (Intel Xeon).", "Together these used 3.4 vCPU-hours."]}}